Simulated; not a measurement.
{"formula": "Sr2Ni(BO3)2", "space_group": "C2/m", "property": "electric field gradients and quadrupole couplings", "method": {"name": "r²SCAN+U (U = 2.4 eV on Ni)", "program": "our DFT code", "known_error": "In our tests on 74 crystals, none a known magnet or with a U, 83 quadrupole couplings lay typically 10% from the measured ones, but small ones can be far off, and in four salts with nearly degenerate d orbitals Fe's Mössbauer splittings were mostly 1.6 to 3 times too large."}, "notes": ["The gradients are for atoms at rest. Vzz is the tensor's principal value of largest size. A coupling is the size of eQVzz/h, for the isotope's tabulated quadrupole moment Q (Stone, IAEA, INDC(NDS)-0833, 2021). A site's number counts its element's sites in the structure's order.", "The gradient at Ni is less sure than the known error says. In our repeats of gradients over 0.3 × 10²¹ V/m² that passed our other checks, our DFT code's and VASP's sizes differed by over a quarter at 17 of 48 sites of Ni and 12 of 44 of Ir, against 4% of all others.", "The gradients are those of the magnetic state, whose order, uneven filling of the orbitals or slight distortion can give a site a gradient or an asymmetry that the structure's symmetry forbids. Where it makes a site's atoms differ, the largest is given. An NQR line leaves out the hyperfine field of that order, which would split it.", "The remaining notes are on the crystal's structure and ground state.", "In our tests on oxides of divalent Mn or Ni, the gap in r²SCAN with a U was mostly too narrow, by up to 1.8 eV.", "r²SCAN+U can choose the wrong magnetic order, or give one to a crystal that really has none."], "caution": "Some of these results are doubtful; see the notes after them.", "values": {"sites": {"Sr": {"Vzz_1e21_V_per_m2": 5.23, "asymmetry": 0.05, "isotope": "87Sr", "quadrupole_coupling_size_MHz": 38.6, "highest_NQR_line_MHz": 6.43}, "Ni": {"Vzz_1e21_V_per_m2": 5.22, "asymmetry": 0.04, "isotope": "61Ni", "quadrupole_coupling_size_MHz": 20.5, "highest_NQR_line_MHz": 10.2}, "B": {"Vzz_1e21_V_per_m2": 2.66, "asymmetry": 0.04, "Vzz_axis": "at 89° to its shortest bond (to O)", "isotope": "11B", "quadrupole_coupling_size_MHz": 2.61, "highest_NQR_line_MHz": 1.31}, "O1": {"Vzz_1e21_V_per_m2": -7.38, "asymmetry": 0.83, "isotope": "17O", "quadrupole_coupling_size_MHz": 4.57, "highest_NQR_line_MHz": 1.24}, "O2": {"Vzz_1e21_V_per_m2": -6.86, "asymmetry": 0.63, "isotope": "17O", "quadrupole_coupling_size_MHz": 4.25, "highest_NQR_line_MHz": 1.19}}}, "structure": {"cell": {"a": 9.036, "b": 5.121, "c": 6.069, "beta": 118.04}, "sites": [["Sr", "4i", 0.2084, 0, 0.6859], ["Ni", "2a", 0, 0, 0], ["B", "4i", 0.4388, 0, 0.2348], ["O", "4i", 0.2706, 0, 0.1617], ["O", "8j", 0.0267, 0.2681, 0.271]], "relaxed_in": "r²SCAN+U (U = 2.4 eV on Ni)", "starting_structure": "a calculated one from the Open Quantum Materials Database"}, "ground_state": {"method": "r²SCAN+U", "program": "our DFT code", "energy_above_hull_meV_per_atom": 1, "magnetic_order": "antiferromagnetic"}, "notes_on_the_results": {"notes": ["By Löwdin's projections, B's p orbital along the axis of Vzz holds 0.55 electrons, and the two across it 0.65 each on average. These counts move charge from anions to cations, so they compare only between sites with like neighbours, and to about 0.03 electron. In our tests an imbalance of under 0.2 electron followed the gradient poorly.", "Where the asymmetry is near 1, Vzz's sign and axis say little."]}, "run_times": {"this_property": ["Our DFT code, r²SCAN+U single point with electric field gradients (22 atoms, 160 k-points, spin-polarised): 57 s on 16 vCPUs (AMD EPYC).", "Our DFT code, r²SCAN+U single point (22 atoms, 160 k-points, spin-polarised): 67 s on 16 vCPUs (AMD EPYC).", "Together these used 33 vCPU-minutes."]}}